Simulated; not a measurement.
{"formula": "Na2LiRuF6", "space_group": "P2_1/c", "property": "effective masses", "method": {"name": "r²SCAN without spin–orbit coupling or phonons, as the bare bands' conductivity masses, averaged over each edge's carriers at 300 K", "program": "The DFT code and BoltzTraP2 26.3.1"}, "notes": ["A carrier's mass is the harmonic mean over directions.", "The distance to the next band is the least at one k-point, among the states within 0.1 eV of the edge.", "A density-of-states mass is that of one band with both spins which would hold as many carriers.", "The moments are held in their order, which a real crystal may have lost at 300 K. Another order, even of nearly the same energy, can halve or double a heavy mass.", "Values are capped at 50 mₑ. A heavier mass is only rough, and the interpolation's noise can make it far too light.", "Coordinates of k are in the reciprocal axes of the conventional cell.", "The remaining notes are on the crystal's structure and ground state.", "r²SCAN can choose the wrong magnetic order, or give one to a crystal that really has none."], "caution": "Some of these results are doubtful; see the notes after them.", "values": {"electron_mass_mₑ": "over 50", "electron_masses_by_direction_mₑ": {"at 15° from c": "over 50", "along b": "over 50", "at 15° from the normal to the bc plane": "over 50"}, "electron_density_of_states_mass_mₑ": 28, "effective_density_of_conduction_states_at_300_K_per_cm3": 3.7e+21, "conduction_bottom_at": "zone-boundary point k = (0.5, 0, 0)", "distance_to_the_next_conduction_band_of_its_spin_eV": 0.0, "distance_to_the_conduction_bottom_of_the_other_spin_eV": 1.6, "hole_mass_mₑ": 34, "hole_masses_by_direction_mₑ": {"along b": 16, "at 24° from the normal to the bc plane": "over 50", "at 4° from [10−1]": "over 50"}, "hole_density_of_states_mass_mₑ": 18, "effective_density_of_valence_states_at_300_K_per_cm3": 2e+21, "valence_top_at": "zone-boundary point k = (0.5, 0.5, −0.5)", "distance_to_the_next_valence_band_of_its_spin_eV": 0.0, "distance_to_the_valence_top_of_the_other_spin_eV": 0.37}, "structure": {"cell": {"a": 5.332, "b": 5.556, "c": 9.227, "beta": 123.93}, "sites": [["Na", "4e", 0.2201, 0.0654, 0.7443], ["Li", "2a", 0, 0, 0], ["Ru", "2d", 0.5, 0, 0.5], ["F", "4e", 0.1378, 0.204, 0.4439], ["F", "4e", 0.2509, 0.7057, 0.4424], ["F", "4e", 0.3628, 0.0368, 0.2523]], "relaxed_in": "r²SCAN", "starting_structure": "a calculated one from the Open Quantum Materials Database"}, "ground_state": {"method": "r²SCAN", "program": "dft", "energy_above_hull_meV_per_atom": 22, "magnetic_order": "ferromagnetic", "kind_of_order_is_decided_in_this_method": false}, "notes_on_the_results": {"notes": ["Electrons, whose edge lies at the zone-boundary point k = (0.5, 0, 0): 120 mₑ at 15° from c, 280 along b and 620 at 15° from the normal to the bc plane, with a harmonic mean of 230. Their density-of-states mass, that of one band with both spins which would hold as many carriers as all their valleys do, is 27.9 mₑ. At the edge's own wavevector, the next band of its spin lies 0.03 eV higher. Among the states within 0.1 eV of the edge, that vertical distance falls to zero. The other spin's edge lies about 1.60 eV higher.", "Holes, whose edge lies at the zone-boundary point k = (0.5, 0.5, −0.5): 16.1 mₑ along b, 52 at 24° from the normal to the bc plane and 170 at 4° from [10−1], with a harmonic mean of 34.4. Their density-of-states mass, that of one band with both spins which would hold as many carriers as all their valleys do, is 18.4 mₑ. Two bands of one spin meet at the edge, to within 5 meV. The other spin's edge lies about 0.37 eV lower.", "The gap of these bands, 0.87 eV, is well under HSE06's, 2.74, so their edges may be other states than the real ones, or have other shapes.", "The remaining notes are on the crystal's structure and ground state.", "The magnetic order is undecided, since the lowest states are too close to rank with confidence.", "The gap depends on the order: in r²SCAN and on the same k-points, another state, with opposed spins and no net moment, has a gap that is 0.06 eV wider.", "Without a U, the gap in r²SCAN of a compound with moments on an open d shell can be several times too narrow.", "The ground state leaves out spin–orbit coupling, which is strong on Ru, and can change or remove the moments, and with them the order and any gap."], "on_the_method": {"known_error": "We have no test on magnets or on bands as narrow as its electrons' and holes', whose masses depend strongly on the functional, and whose real carriers often hop as small polarons."}}, "run_times": {"this_property": ["r²SCAN single point with band energies, 4 runs (20 atoms, 192 k-points, spin-polarised): from 21 s (bands at 74 k-points) to 97 s (bands at 320 k-points) on 16 vCPUs, summing to 4.2 min.", "BoltzTraP2, band interpolation and Boltzmann transport (20 atoms, 10 bands, 186 irreducible k-points): 5 s on 4 vCPUs (AMD EPYC).", "Together these used 68 vCPU-minutes."]}}